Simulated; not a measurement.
{"formula": "NbIrGa", "space_group": "P-62m", "property": "plasma frequency and Fermi velocity", "method": {"name": "r²SCAN", "program": "The DFT code and BoltzTraP2 26.3.1", "known_error": "In our tests on 28 metals, its plasma frequencies missed the measured ones by 13% in the median and were mostly too high, most of all in the magnets Fe and FeSn, at 1.7 and 2.6 times the measured."}, "notes": ["BoltzTraP2 interpolated the bands from 144 irreducible k-points. The sums over the Fermi surface are at 300 K, without spin–orbit coupling. The plasma frequency is Drude's, unscreened. All electrons are taken to have one mean free path λ, which isn't calculated. Correlations that make electrons heavier are left out."], "structure": {"cell": {"a": 7.431, "c": 2.911}, "sites": [["Nb", "3f", 0.3669, 0, 0], ["Ir", "1a", 0, 0, 0], ["Ir", "2d", "1/3", "2/3", 0.5], ["Ga", "3g", 0.7051, 0, 0.5]], "relaxed_in": "r²SCAN", "starting_structure": "a calculated one from the Open Quantum Materials Database"}, "values": {"plasma_frequency_eV": 3.46, "rms_fermi_velocity_1e5_m_per_s": 4.33, "resistivity_times_mean_free_path_1e-16_ohm_m2": 18.9, "lowest_plasma_frequency_eV": 2.63, "highest_plasma_frequency_eV": 4.71, "resistivity_times_mean_free_path_along_best_axis_1e-16_ohm_m2": 10.5, "resistivity_times_mean_free_path_along_worst_axis_1e-16_ohm_m2": 31.9}, "ground_state": {"method": "r²SCAN", "program": "dft", "energy_above_hull_meV_per_atom": 0, "magnetic_order": "none"}, "notes_on_the_results": {"notes": ["The plasma frequency is 2.63 eV in the ab plane and 4.71 along c, with a root mean square of 3.46. On their own k-mesh, these sums have 0.38 states per eV and atom at the Fermi level.", "The resistivity times λ is 31.9 × 10⁻¹⁶ Ω m² in the ab plane and 10.5 along c, with a harmonic mean of 18.9."]}, "run_times": {"this_property": ["r²SCAN single point with band energies, 2 runs (9 atoms, 378 k-points): 21 s (bands at 72 k-points) and 36 s (bands at 144 k-points) on 4 vCPUs (AMD EPYC).", "r²SCAN single point with band energies (9 atoms, 378 k-points, bands at 320 k-points): 20 s on 16 vCPUs (AMD EPYC).", "BoltzTraP2, band interpolation and Boltzmann transport, 2 runs (9 atoms, 7 bands): 7 s (72 irreducible k-points) and 7 s (144 irreducible k-points) on 4 vCPUs (AMD EPYC).", "Together these used 10 vCPU-minutes."]}}